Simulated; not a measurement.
{"formula": "CaZn6Ga6", "space_group": "Immm", "property": "Bader charges", "method": {"name": "r²SCAN, with Bader's analysis of the density", "program": "our DFT code", "known_error": "In our tests on over 100 crystals, our DFT code's and VASP's mean charges of an element differed by 0.01 e in the median, and by about 0.3 e at most, in perchlorates, where our DFT code's match a calculation with all the electrons."}, "notes": ["Sites are numbered by element in the order of the structure's list, and are given only where an element's atoms differ by 0.05 e or more.", "A Bader charge is not an oxidation state: in a salt it's usually smaller, and in an alloy it also counts how the atoms share the space.", "Our own script averages the atoms' charges, and gives any maximum of the density on a bond between two like atoms of a non-metal or metalloid to those atoms.", "Electrons between the atoms, as in an electride, count as an atom's unless the density has a maximum there."], "structure": {"cell": {"a": 5.431, "b": 8.9, "c": 9.009}, "sites": [["Ca", "2a", 0, 0, 0], ["Zn", "4h", 0, 0.2706, 0.5], ["Zn", "8k", 0.25, 0.25, 0.25], ["Ga", "4g", 0, 0.3537, 0], ["Ga", "4i", 0, 0, 0.3501], ["Ga", "4j", 0.5, 0, 0.1917]], "relaxed_in": "r²SCAN", "starting_structure": "a calculated one from the Alexandria database"}, "values": {"mean_charges_e": {"Ca": 1.36, "Zn": -0.05, "Ga": -0.18}, "charges_of_unlike_sites_e": {"Ga1": -0.17, "Ga2": -0.13, "Ga3": -0.24}, "mean_basin_volumes_Å3": {"Ca": 14.0, "Zn": 15.3, "Ga": 18.7}}, "ground_state": {"method": "r²SCAN", "program": "our DFT code", "energy_above_hull_meV_per_atom": 91, "magnetic_order": "none"}, "run_times": {"this_property": ["Our DFT code, r²SCAN single point with Bader charges (13 atoms, 500 k-points): 15 s on 16 vCPUs (AMD EPYC)."]}}